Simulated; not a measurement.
{"formula": "MgFeTiO4", "space_group": "P4_1", "property": "magnetic ground state among collinear orders", "method": {"name": "r²SCAN+U (U = 2.5 eV on Fe and 1.4 eV on Ti)", "program": "dft", "known_error": "On oxides and halides with a U in our tests, it told rightly whether a magnet has a net moment or is an antiferromagnet in 158 of 184, missed measured ordered moments by 0.3 μB on average, and gave an order to 10 of 11 that really have none. Its competing phases and elements may have used any of our builds. Put on one zero, their energies agreed within 0.13 meV per atom in nine of ten, but about one magnetic run in fifty ended in another state."}, "notes": ["The moments are spins alone, and a site's is that within a sphere whose radius is about 0.4 of its atom's shortest bond.", "A label such as O4 counts that element's sites, in the structure's order.", "In our tests on oxides, the gap in r²SCAN with a U missed measured ones by 0.5 eV on average, and was about as often too wide as too narrow.", "With a U, an order of the d orbitals can distort a crystal far more than it really does."], "caution": "Some of these results are doubtful; see the notes after them.", "structure": {"cell": {"a": 6.041, "c": 8.471}, "sites": [["Mg", "4a", 0.2409, 0.2505, 0], ["Fe", "4a", 0.2506, 0.4966, 0.3781], ["Ti", "4a", 0.0039, 0.2632, 0.6204], ["O", "4a", 0.0085, 0.2257, 0.3934], ["O", "4a", 0.0236, 0.7576, 0.3592], ["O", "4a", 0.2273, 0.4791, 0.6318], ["O", "4a", 0.2394, 0.5338, 0.118]], "relaxed_in": "r²SCAN+U (U = 2.5 eV on Fe and 1.4 eV on Ti)", "starting_structure": "a calculated one from the Open Quantum Materials Database"}, "values": {"magnetic_order": "antiferromagnetic", "kind_of_order_is_decided_in_this_method": true, "net_moment_μB_per_formula_unit": 0.0, "site_moments_μB": {"Fe": [3.42, -3.42], "O4": [0.08, -0.08], "O3": [0.06, -0.06], "O2": [0.05, -0.05], "O1": [0.03, -0.03]}, "list_of_orders": [{"order": "the ground state's order (spins opposed in none of the Fe–Fe pairs at 3.00 Å, 2/3 at 5.20 Å, all at 5.25 Å and all at 6.04 Å)", "energy_meV_per_magnetic_atom": -1.6}, {"order": "parallel spins", "energy_meV_per_magnetic_atom": 0}, {"order": "spins opposed in half of the Fe–Fe pairs at 3.00 Å, half at 5.20 Å, half at 5.25 Å and all at 6.04 Å", "energy_meV_per_magnetic_atom": 6.7}, {"order": "spins opposed in half of the Fe–Fe pairs at 3.00 Å, half at 5.20 Å, half at 5.25 Å and none at 6.04 Å", "energy_meV_per_magnetic_atom": 9.0}, {"order": "spins opposed in all of the Fe–Fe pairs at 3.00 Å, 1/3 at 5.20 Å, none at 5.25 Å and all at 6.04 Å", "energy_meV_per_magnetic_atom": 15.2}]}, "ground_state": {"method": "r²SCAN+U", "program": "dft", "energy_above_hull_meV_per_atom": 23}, "notes_on_the_results": {"notes": ["By their coarse meshes of k-points, the list's energies can be several meV off.", "The crystal's relaxation began in space group P4_122 with 28 atoms in the primitive cell, and didn't keep that symmetry.", "The lowest calculated mixture of competing phases rests on the fitted energy of Fe, with which that metal's compounds are usually off by 0.1 eV for each of its atoms, and seldom by over 0.3. Alloys and other metal-rich compounds of Fe are left out in r²SCAN+U, and one of them might lower the mixture.", "Spins are parallel out to 3.00 Å, and opposed in 2/3 of the Fe–Fe pairs at 5.20 Å and in all at 5.25 Å. The spins form (110) layers 2.1 Å apart, two up and two down.", "This is the lowest state found from eight collinear starts. The list's distances and energies, per Fe, are from rougher runs with fewer k-points, on the structure relaxed from parallel spins. With the full k-points, and relaxed only where that promised a gain, this state lies 1.6 meV per Fe below parallel spins. Relaxing this order promised next to no gain, so its structure is the one to which the parallel start relaxed. The list leaves out further states, from +9.1 up.", "The electrons with a U may settle in several states, and this is the lowest that a search found in this cell. The orbitals with a U have less symmetry than the starting structure, and the atoms were free to follow."]}}